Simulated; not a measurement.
{"formula": "Sr2Nb2O7", "space_group": "Cmc2_1", "property": "relaxed structure and ground state", "method": {"name": "PBE+D3", "program": "dft", "in_general": "The crystal is relaxed with density functional theory in a plane-wave PAW code, using PBE+D3, with spin. That is PBE, a GGA functional, with the D3(BJ) correction for dispersion forces. DFT starts from a learned potential's guess (PET-MAD or PET-OMat) where that lies near the starting structure, and from the starting structure too where the guess goes far. A few collinear magnetic orders are tried wherever a moment survives, and the relaxation keeps the starting symmetry unless such an order lowers it. All this is at 0 K, for perfectly ordered crystals, without zero-point energy, spin–orbit coupling or a Hubbard U."}, "structure": {"cell": {"a": 3.964, "b": 26.796, "c": 5.742}, "sites": [["Sr", "4a", 0, 0.0514, 0], ["Sr", "4a", 0, 0.2067, 0.431], ["Nb", "4a", 0, 0.3379, 0.4671], ["Nb", "4a", 0, 0.4414, 0.9998], ["O", "4a", 0, 0.0489, 0.5287], ["O", "4a", 0, 0.151, 0.0045], ["O", "4a", 0, 0.2843, 0.6774], ["O", "4a", 0, 0.3006, 0.2015], ["O", "4a", 0, 0.3877, 0.8018], ["O", "4a", 0, 0.4077, 0.3077], ["O", "4a", 0, 0.4914, 0.7502]], "relaxed_in": "PBE+D3", "starting_structure": "a measured one from the Crystallography Open Database", "before_relaxation": {"space_group": "Cmc2_1", "cell": {"a": 3.933, "b": 26.726, "c": 5.683}, "sites": [["Sr", "4a", 0, 0.0516, 0], ["Sr", "4a", 0, 0.2059, 0.437], ["Nb", "4a", 0, 0.3381, 0.4685], ["Nb", "4a", 0, 0.4423, 0.9971], ["O", "4a", 0, 0.05, 0.5283], ["O", "4a", 0, 0.15, 0.0103], ["O", "4a", 0, 0.287, 0.6873], ["O", "4a", 0, 0.299, 0.2033], ["O", "4a", 0, 0.387, 0.8023], ["O", "4a", 0, 0.408, 0.2983], ["O", "4a", 0, 0.493, 0.7493]]}}, "values": {"volume_Å3_per_atom": 13.86, "density_g_per_cm3": 5.15, "formation_energy_eV_per_atom": -2.983, "band_gap_eV": 2.82, "least_direct_gap_eV": 3.03, "magnetic_order": "none"}, "measured": ["Measured at an unlisted temperature: a = 3.933 Å, b = 26.726 Å and c = 5.683 Å (Ishizawa et al., Acta Crystallographica B 31, 1912, 1975; COD 2106522). The relaxed volume is 2.1% larger. In the measured cell, the relaxed fractional coordinates put every atom within 0.09 Å of its measured place."], "notes_on_the_results": {"notes": ["Relaxed Sr₂Nb₂O₇: space group Cmc2_1, 22 atoms in the primitive cell, 13.86 Å³ per atom, 5.15 g/cm³", "Neighbours: Sr1 has 12 O at 2.52 to 3.10 Å [SrO₁₂ cuboctahedron]. Sr2 has 9 O (5 at 2.47 to 2.53, 2 at 2.84 to 2.87 and 2 at 3.30 Å) [1 more O at 3.62 Å]. Nb1 and Nb2 have 6 O (5 at 1.82 to 2.08 and 1 at 2.31 to 2.34 Å) [NbO₆ octahedron, uneven bonds, angles 78 to 101°]. O1 has 2 Nb at 2.01 Å (162° apart) and 3 Sr (1 at 2.69, 1 at 2.71 and 1 at 3.04 Å). O2 has 2 Nb at 2.02 Å (159° apart) and 2 Sr at 2.67 and 2.87 Å. O3 has 1 Nb at 1.88 Å and 3 Sr (2 at 2.47 and 1 at 2.51 Å). O4 has 1 Nb at 1.82 Å and 3 Sr (2 at 2.53 and 1 at 2.84 Å). O5 has 2 Nb at 1.83 and 2.34 Å (163° apart) and 4 Sr (2 at 3.10 and 2 at 3.30 Å). O6 has 2 Nb at 1.98 and 2.08 Å (143° apart) and 2 Sr at 2.52 Å. O7 has 2 Nb at 1.96 and 2.31 Å (172° apart) and 4 Sr (2 at 2.70 and 2 at 2.93 Å). The shortest Sr–Nb distance is 3.49 Å, Nb–Nb 3.86 Å and Sr–Sr 3.96 Å.", "Formation energy: −2.983 eV per atom, from fcc Sr (space group Fm-3m), bcc Nb (space group Im-3m) and O₂ molecules.", "Magnetism: no moments survive from a start with parallel spins.", "Band gap (PBE+D3): 2.82 eV, indirect, from the zone-boundary point k = (0.5, 0.5, 0) to Γ. The least direct gap is 3.03 eV, at Γ. Here k is in the reciprocal axes of the conventional cell."]}, "run_times": {"this_calculation": ["PBE+D3 single point, 2 runs (22 atoms): 19 s (40 k-points, spin-polarised) and 23 s (160 k-points) on 4 vCPUs (AMD EPYC).", "PBE+D3 relaxation (22 atoms, 40 k-points, 7 steps): 20 s on 4 vCPUs (AMD EPYC).", "PBE+D3 single point with band energies (22 atoms, 40 k-points, bands at 62 k-points): 9 s on 16 vCPUs (AMD EPYC).", "PBE+D3 single point with band energies (22 atoms, 40 k-points, bands at 10 k-points): 31 s on 4 vCPUs (AMD EPYC).", "s-dftd3, D3 dispersion energies at several volumes (22 atoms): 1 s on 4 vCPUs (Intel Xeon).", "Together these used 8.7 vCPU-minutes."]}}